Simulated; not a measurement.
{"formula": "HfZr2Ni4Sb4", "space_group": "I-42m", "property": "Seebeck coefficient against doping and temperature", "of": {"carriers": "electrons"}, "method": {"name": "Boltzmann equation at a constant relaxation time, on HSE06's bands with spin–orbit coupling, as our own script fitted them to its levels and r²SCAN's", "program": "The DFT code and BoltzTraP2 26.3.1", "known_error": "In our tests on 16 doped crystals with gaps under 1 eV in r²SCAN, it missed 66 measured coefficients by 20 μV/K in the median, and nine in ten by under 70."}, "notes": ["BoltzTraP2 interpolated the bands from 330 k-points that symmetry leaves distinct, and misses further points near the edges by about 3 meV.", "In an intermetallic compound of a transition metal, HSE06 can make the gap far too wide.", "Each mass is that of one parabolic band with as many electrons and the same conductivity or Seebeck coefficient. Those are of the electrons alone, and count the undoped crystal's own among them.", "The values without an axis are for grains of all orientations side by side.", "While one sign of carrier conducts, the coefficient depends on how the relaxation time changes with energy, and not on its length. The second set of values has scattering in proportion to the density of states, which in doped crystals missed measurements by more, nearly always falling short, and sometimes had the wrong sign.", "The highest power factor is sought among the dopings of 10¹⁷ to 10²¹ per cm³ that give the coefficient the carriers' own sign, and leave the Fermi level within 0.5 eV of the gap.", "Doping only moves the Fermi level in the static crystal's bands, which is crude at 10²¹ per cm³. Phonon drag and polarons are left out, and whether the crystal can be so doped or so heated isn't calculated."], "caution": "Some of these results are doubtful; see the notes after them.", "values": {"net_doping_per_cm3": [1e+18, 1e+19, 1e+20, 1e+21], "seebeck_coefficient_microvolt_per_K": {"300 K": [-524, -330, -161, -46], "600 K": [-628, -435, -244, -88], "900 K": [-230, -467, -296, -124]}, "seebeck_coefficient_with_scattering_by_density_of_states_microvolt_per_K": {"300 K": [-444, -252, -105, -26], "600 K": [-559, -365, -185, -51], "900 K": [-357, -414, -235, -75]}, "seebeck_coefficient_by_axis_microvolt_per_K": {"a": {"300 K": [-544, -350, -178, -50], "600 K": [-644, -455, -261, -96], "900 K": [-95, -471, -312, -134]}, "c": {"300 K": [-511, -317, -147, -40], "600 K": [-614, -418, -228, -78], "900 K": [-432, -463, -279, -110]}}, "conductivity_over_relaxation_time_1e18_per_ohm_m_s": {"300 K": [0.04, 0.4, 4.1, 43], "600 K": [0.042, 0.42, 4.2, 42], "900 K": [0.12, 0.43, 4.2, 41]}, "conductivity_over_relaxation_time_by_axis_1e18_per_ohm_m_s": {"a": {"300 K": [0.024, 0.24, 2.7, 36], "600 K": [0.029, 0.29, 3.1, 35], "900 K": [0.11, 0.33, 3.3, 35]}, "c": {"300 K": [0.074, 0.73, 7.0, 58], "600 K": [0.067, 0.67, 6.5, 56], "900 K": [0.15, 0.63, 6.1, 53]}}, "undoped_seebeck_coefficient_microvolt_per_K": {"600 K": -9, "900 K": -52}, "undoped_seebeck_coefficient_with_scattering_by_density_of_states_microvolt_per_K": {"600 K": -295, "900 K": -248}, "undoped_seebeck_coefficient_by_axis_microvolt_per_K": {"a": {"600 K": 257, "900 K": 100}, "c": {"600 K": -522, "900 K": -332}}, "undoped_conductivity_over_relaxation_time_1e18_per_ohm_m_s": {"600 K": 0.0041, "900 K": 0.11}, "undoped_conductivity_over_relaxation_time_by_axis_1e18_per_ohm_m_s": {"a": {"600 K": 0.004, "900 K": 0.11}, "c": {"600 K": 0.0042, "900 K": 0.12}}, "undoped_carriers_of_each_sign_per_cm3": {"600 K": 5.1e+16, "900 K": 1.5e+18}, "fermi_level_above_the_conduction_band_bottom_eV": {"300 K": [-0.09, -0.02, 0.06, 0.26], "600 K": [-0.23, -0.11, 0.02, 0.25], "900 K": [-0.35, -0.23, -0.04, 0.23]}, "conductivity_mass_in_electron_masses": {"300 K": [0.7, 0.7, 0.69, 0.65], "600 K": [0.68, 0.68, 0.67, 0.67], "900 K": [0.67, 0.67, 0.67, 0.69]}, "seebeck_mass_in_electron_masses": {"300 K": [1.3, 1.3, 1.5, 1.5], "600 K": [1.5, 1.5, 1.5, 1.6], "900 K": [1.5, 1.5, 1.5, 1.6]}, "highest_power_factor_over_relaxation_time_1e10_W_per_m_K2_s": {"300 K": 12, "600 K": 35, "900 K": 63}, "doping_at_that_power_factor_per_cm3": {"300 K": 2e+20, "600 K": 5e+20, "900 K": 9e+20}, "seebeck_coefficient_at_that_power_factor_microvolt_per_K": {"300 K": -108, "600 K": -125, "900 K": -133}, "gap_of_these_bands_eV": 0.82}, "structure": {"cell": {"a": 6.059, "c": 11.991}, "sites": [["Hf", "2a", 0, 0, 0], ["Zr", "4d", 0, 0.5, 0.25], ["Ni", "8i", 0.239, 0.239, 0.1283], ["Sb", "4c", 0, 0.5, 0], ["Sb", "4e", 0, 0, 0.2624]], "relaxed_in": "r²SCAN", "starting_structure": "a calculated one from the Open Quantum Materials Database"}, "ground_state": {"method": "r²SCAN", "program": "dft", "energy_above_hull_meV_per_atom": 1, "magnetic_order": "none"}, "notes_on_the_results": {"notes": ["The bands are r²SCAN's, corrected by a fit to HSE06's own levels at 47 k-points. Near the edges the fit misses a point that is left out of it by about 10 meV, on average.", "The bands have a gap of 0.82 eV, against a gap of 0.76 eV in r²SCAN with spin–orbit coupling. HSE06 was made self-consistent on a thin k-mesh, which can widen a narrow gap by about 0.05 eV.", "Within 0.3 eV of their bottom, the conduction bands have minima at the zone-boundary point k = (0, 0, 1) (one valley) and at the zone-boundary point k = (0, 0, 1) (one valley, shared by 2 bands, 0.05 eV higher). Here k is in the reciprocal axes of the conventional cell. Near the valence band's top the fit misses one of HSE06's own levels by 29 meV. Valleys with a barrier of under 15 meV between them count as one.", "The undoped crystal's own electrons and holes change the coefficient by 10 μV/K or more up to 10¹⁹ per cm³ at 900 K, and the second set's often at heavier doping and lower temperature too. Those values hang on the gap, and on giving electrons and holes the same relaxation time.", "The undoped values hang on the gap, and the coefficient above all on the assumption that electrons and holes have the same relaxation time. At 600 K they hold only for a perfect crystal, since a real one's defects can outnumber so few carriers. At 300 K the gap is too wide for the sums to give them.", "The remaining notes are on the crystal's structure and ground state.", "Without spin–orbit coupling, a narrow gap in r²SCAN of a compound of Sb, Te, Hg or Tl can be too wide as well as too narrow."]}, "run_times": {"this_property": ["r²SCAN+SOC single point with band energies, 9 runs (11 atoms, 5×5×5 k-mesh): from 17 s (bands at 17 k-points) to 1.8 min (bands at 78 k-points) on 16 vCPUs, summing to 7.7 min.", "Gaussian-process model of a hybrid's correction to the bands, 4 runs: 3 to 4 s each on 4 vCPUs (AMD EPYC), summing to 13 s.", "HSE06+SOC single point with band energies, 4 runs (11 atoms, 16 k-points, light settings): from 1.8 min (bands at 9 k-points) to 11 min (bands at 12 k-points) on 16 vCPUs, summing to 21 min.", "BoltzTraP2, band interpolation and Boltzmann transport (11 atoms, 18 bands, 330 irreducible k-points): 17 s on 4 vCPUs (AMD EPYC).", "BoltzTraP2, band interpolation and search for valleys (11 atoms, 18 bands, 330 irreducible k-points): 16 s on 4 vCPUs (AMD EPYC).", "Together these used 7.7 vCPU-hours."]}}